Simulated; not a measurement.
{"formula": "BaCa2MgSi2O8", "space_group": "P-3", "property": "point defect", "of": {"defect": "Ba vacancy"}, "method": {"name": "DD-RSH-CAM supercell at one k-point, with the atoms held where r²SCAN left them after a search in PBEsol, and corrected for its size", "program": "VASP 6.6.1, with our DFT code for the band gap and the permittivities, and pydefect 0.10.1 for the correction", "known_error": "This sort of defect wasn't checked systematically, but donors' levels deeper than 0.1 eV were 0.4 eV from measured ones on average, and anion vacancies' 0.2 eV."}, "notes": ["Charges from +2 to −2 were calculated, in a supercell of 112 atoms whose images lie 10.9 Å apart. There, at one mean-value k-point, away from Γ, VASP relaxed 33 defect structures with PBEsol, and then, with r²SCAN, the best at each charge that the defect held. A relaxation stops, often at its first step in the second functional, once it is predicted to gain under 4 meV more in the first or 8 meV in the second, and that gain is counted. One that runs out of steps may have up to 50 meV left. The size correction (after Kumagai and Oba) uses a static permittivity of 10.2 to 13.8 by axis.", "Only the nearest neighbours are listed, so longer bonds may be left out.", "The remaining notes are on the crystal's structure and ground state.", "The gap in r²SCAN is typically 20 to 30% too narrow, by our tests."], "caution": "Some of these results are doubtful; see the notes after them.", "values": {"host_band_gap_eV": 8.81, "stable_charges": [2, 0, -1, -2], "further_charges_may_be_stable": true, "transition_levels": [{"charges": "+2/0", "above_valence_band_eV": 1.67, "below_conduction_band_eV": 7.13}, {"charges": "0/-1", "above_valence_band_eV": 2.4, "below_conduction_band_eV": 6.4}, {"charges": "-1/-2", "above_valence_band_eV": 2.45, "below_conduction_band_eV": 6.35}]}, "structure": {"cell": {"a": 5.425, "c": 6.8}, "sites": [["Ba", "1a", 0, 0, 0], ["Ca", "2d", "1/3", "2/3", 0.3407], ["Mg", "1b", 0, 0, 0.5], ["Si", "2d", "1/3", "2/3", 0.7727], ["O", "2d", "1/3", "2/3", 0.0085], ["O", "6g", 0.1163, 0.3544, 0.6752]], "relaxed_in": "r²SCAN", "starting_structure": "a measured one from the Crystallography Open Database"}, "ground_state": {"method": "r²SCAN", "program": "our DFT code", "energy_above_hull_meV_per_atom": 0, "magnetic_order": "none"}, "notes_on_the_results": {"notes": ["VASP then ran DD-RSH-CAM on five of the defect's structures and on the perfect cell, with the atoms held. Those are the states that were stable in r²SCAN or might become so, and the hybrid hasn't tested any other charge. The valence-band top is the perfect cell's highest level, moved by r²SCAN's step from its k-point to the true top, and the gap of 8.8 eV is DD-RSH-CAM's by our DFT code. DD-RSH-CAM's share of exact exchange falls from 100% at short range to 32% at long range, which is the inverse of the crystal's electronic permittivity, and is half way between at 0.3 Å.", "As the Fermi level rises through the gap, the defect's charge goes from +2 to 0, then −1, then −2. (+2/0) lies 1.67 eV above the valence-band top and 7.13 eV below the conduction-band bottom. It takes more than one electron at once, and there the charge +1 lies at most 1.67 eV higher (which is what a free hole adds to the charge of 0), so the size of any negative U isn't known. (0/−1) lies 2.40 eV above the valence-band top and 6.40 eV below the conduction-band bottom. (−1/−2) lies 2.45 eV above the valence-band top and 6.35 eV below the conduction-band bottom.", "Counting from the valence-band top, the study from r²SCAN's energies, in HSE06's gap of 6.9 eV, has (+2/−1) unsettled at 0.19 eV; (−1/−2) at 1.83 eV. That puts (−1/−2) 5.11 eV below HSE06's conduction-band bottom. That study's energy at a charge of −1 isn't plain r²SCAN's, whose self-interaction tends to spread a carrier. The trapped hole's energy is taken from its orbital, as calculated in the same structure without that carrier.", "At a charge of −2, its 12 nearest O (at first 2.79 to 3.13 Å away) move about 0.1 Å outwards. At a charge of −1, with one unpaired electron and 91% of the atoms' spin on two O, its 12 nearest O (at first 2.79 to 3.13 Å away) move by up to 0.3 Å outwards. At a charge of 0, its 12 nearest O (at first 2.79 to 3.13 Å away) move by up to 0.2 Å outwards and 0.3 Å inwards, and two O have formed a bond of 1.53 Å. At a charge of +2, one O atom nearby moves 1.4 Å towards the site, and then has 2 Si at 1.67 to 1.71 Å, while 4 other O atoms move 0.8 to 1.3 Å, and 4 atoms have between them formed 2 O–O bonds of 1.51 Å.", "At a charge of 0, DD-RSH-CAM leaves a force of 1.6 eV/Å, net of any in the perfect cell, on an atom, so that state might gain up to some tenths of an eV by relaxing. With self-interaction taken out, the study in r²SCAN traps a hole 1.83 eV from the valence-band top, at a charge of −1. Methods can differ by half an eV or more on such a carrier, even on one structure.", "At a charge of +2 at least one starting structure didn't settle, or rearranged the whole cell, and is left out. At a charge of 0 or above, the vacancy's holes can bond the anions around it in many ways. So further starting structures brought those anions together, or moved one towards the empty site. The most promising new structures, if any, were also relaxed in r²SCAN, and count where it finds them clearly lower. A still lower one isn't ruled out.", "The charge −1 is stable by only 0.03 eV, which is within this method's error, so it may not be stable at all. In the study in r²SCAN, the last hole at a charge of +2 is bound hardly more deeply, if at all, than one that traps itself in the perfect crystal, which gains 1.03 eV with its self-interaction avoided. So it may belong or pass to the host, and that charge may not be stable. In our tests on nine oxides of Zn, Cd or main-group metals, DD-RSH-CAM's gap was always wider than the measured one, by 0.7 eV on average. So this gap may be too wide, and levels may lie nearer one edge or both than is given.", "The remaining notes are on the crystal's structure and ground state.", "Learned potentials relaxed some other structures of this formula and put them higher, and DFT didn't calculate them, so one may still be lower."]}, "run_times": {"this_property": ["Our DFT code, r²SCAN DFPT permittivity and Born charges with their ground state (14 atoms, 72 k-points, further k-points of its own for the field's response): 7 s on 16 vCPUs (AMD EPYC).", "Our DFT code, RPA@r²SCAN dielectric matrix at one q-point with its ground state (14 atoms, 3 k-points, 723 empty bands, 150 eV screening cutoff): 7 s on 16 vCPUs (AMD EPYC).", "Our DFT code, DD-RSH-CAM single point (14 atoms, 36 k-points): 23 s on 16 vCPUs (AMD EPYC).", "Our DFT code, DD-RSH-CAM's screened stand-in single point with band energies (14 atoms, 36 k-points, bands at 1 k-point): 29 s on 16 vCPUs (AMD EPYC).", "Our DFT code, r²SCAN single point (14 atoms, 72 k-points): 8 s on 4 vCPUs (AMD EPYC).", "Our DFT code, HSE06 single point with band energies (14 atoms, 36 k-points, bands at 1 k-point): 34 s on 16 vCPUs (AMD EPYC).", "Our DFT code, r²SCAN single point with band energies (14 atoms, 135 k-points, bands at 4 k-points): 8 s on 4 vCPUs (AMD EPYC).", "Our DFT code, r²SCAN DFPT Γ-point phonons, permittivity and Born charges with their ground state (14 atoms, 72 k-points, further k-points of its own for the field's response): 18 s on 16 vCPUs (AMD EPYC).", "pydefect, finite-size charge corrections, 35 runs: 2 to 4 s each on 4 vCPUs, summing to 83 s.", "Its runs, timed or not, include those on the perfect crystal, and the semilocal search for the defect's structures."]}}